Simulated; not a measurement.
{"formula": "K2NiMo2O8", "space_group": "Cmce", "property": "magnetic ordering temperature, exchange couplings and magnons", "method": {"name": "r²SCAN+U (U = 2.4 eV on Ni and 2.7 eV on Mo) fit to collinear orders' energies, with a classical Monte Carlo", "program": "The DFT code and UppASD 6.0.2", "known_error": "On oxides and fluorides with a U it was mostly too low, and came within a quarter of the measured ordering temperature for 7 of 9 in our first test but only 1 of 11 in a second, where it gave 0.1 to 2 times the measured one, and it was far too high for a ferromagnetic iodide."}, "notes": ["The couplings are from the energies of collinear orders, with the relaxed crystal held. 11 runs were made, in cells of up to 104 atoms. The k-meshes have 8 to 27 points.", "The Curie–Weiss temperature is much rougher than an ordering temperature, and can have the wrong sign where couplings compete.", "A coupling's neighbours are the number of such pairs that an atom of its first site has, on average.", "With the same couplings, quantum spins S would have mean-field and Curie–Weiss temperatures (S + 1)/S times as large as these classical ones.", "With a U the couplings and magnons may still be too strong. Classical spins order too low, which can hide that in the temperature.", "The remaining notes are on the crystal's structure and ground state.", "In our tests on oxides of divalent Mn or Ni, the gap in r²SCAN with a U was mostly too narrow, by up to 1.8 eV.", "r²SCAN+U can choose the wrong magnetic order, or give one to a crystal that really has none."], "caution": "Some of these results are doubtful; see the notes after them.", "structure": {"cell": {"a": 8.467, "b": 19.031, "c": 10.88}, "sites": [["K", "8e", 0.25, 0.2135, 0.25], ["K", "8f", 0, 0.1306, 0.5688], ["Ni", "8d", 0.1789, 0, 0], ["Mo", "8f", 0, 0.0304, 0.2831], ["Mo", "8f", 0, 0.1571, 0.9686], ["O", "8f", 0, 0.0029, 0.8731], ["O", "8f", 0, 0.1221, 0.2923], ["O", "8f", 0, 0.1843, 0.8137], ["O", "8f", 0, 0.233, 0.0604], ["O", "16g", 0.1627, 0.0028, 0.6358], ["O", "16g", 0.1759, 0.1091, 0.004]], "relaxed_in": "r²SCAN+U (U = 2.4 eV on Ni and 2.7 eV on Mo)", "starting_structure": "a measured one from the Crystallography Open Database"}, "values": {"neel_temperature_K": 1.3, "mean_field_temperature_K": 14, "curie_weiss_temperature_K": -11, "model_keeps_the_order": true, "magnon_bandwidth_meV": 1.9, "fastest_magnon_speed_km_per_s": 1.0, "mean_spins_with_what_they_induce_μB": {"Ni": 2.0}, "chief_couplings": [{"pair": "Ni–Ni", "distance_Å": 3.03, "neighbours": 1, "spins": "opposed", "J_meV": -3.21}, {"pair": "Ni–Ni", "distance_Å": 5.44, "neighbours": 1, "spins": "opposed", "J_meV": -0.14}, {"pair": "Ni–Ni", "distance_Å": 5.57, "neighbours": 2, "spins": "opposed", "J_meV": 0.06}, {"pair": "Ni–Ni", "distance_Å": 6.89, "neighbours": 4, "spins": "parallel", "J_meV": 0.08}]}, "ground_state": {"method": "r²SCAN+U", "program": "dft", "energy_above_hull_meV_per_atom": 4, "magnetic_order": "antiferromagnetic"}, "notes_on_the_results": {"notes": ["They are fitted to E = −Σ J e·e over pairs of unit vectors, so a positive J favours parallel spins. There are 5 couplings, out to 9.6 Å, which take in those of longer bonds. Of the couplings, 1 is too small to tell from none, and taken as none. The fit misses the energies by 0.01 meV per spin, where those energies span 3.7 meV per spin.", "All of one atom's couplings add up to: Ni +3.55 meV. In such a sum each counts as positive where it favours this order. In the model, parallel spins lie 3.2 meV per spin above this order, with the structure held.", "In the model this order is stable against every small turn, so no spiral, canting or other order lies lower.", "In one direction its order has next to no stiffness, since its layers or chains are hardly coupled or since couplings cancel, and a lone layer or chain of such spins never quite orders. So the Monte Carlo's figure is only an estimate: the temperature at which the order spreads across the finite sample that was simulated, or across one of its layers. Whether and where the real crystal orders would depend on its anisotropy and on quantum fluctuations, which are left out.", "The magnons are from linear spin-wave theory without anisotropy. The long waves' speed in the slowest direction couldn't be settled."]}, "run_times": {"this_property": ["r²SCAN+U single point, 11 runs (spin-polarised): from 28 s (52 atoms, 3×3×3 k-mesh) to 85 s (104 atoms, 12 k-points) on 16 vCPUs (AMD EPYC), summing to 8.9 min.", "UppASD, classical Heisenberg Monte Carlo temperature scan with the model's ground state and spin waves (4 spins and 16 couplings per cell, supercells of some thousands of spins): 46 s on 16 vCPUs (AMD EPYC).", "Together these used 2.6 vCPU-hours."]}}